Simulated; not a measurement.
{"title": "The residual resistivity of Ru (hcp) with Pt on sites of Ru, 3.1 for each 100 of all its sites", "composition, at.%": {"Ru": 96.9, "Pt": 3.1}, "the perfect crystal": "Ru (hcp), P6_3/mmc (194)", "series": ["The residual resistivity of Ru (hcp) with Pt on sites of Ru", "The residual resistivity of Ru (hcp) with defects, about 3 for each 100 of all the crystal's sites", "The residual resistivity of metals with Pt on sites of the host, about 3 for each 100 of all the crystal's sites"], "method": "The Kubo–Greenwood formula, summed by our own script on the levels and velocities of plane-wave PAW DFT in VASP 6.6.1, in r²SCAN, PBEsol and LDA, all on structures that PBEsol relaxed at 400 eV on 2×2×2 k-points. Each method has one self-consistent run on each cell, on 8 other inequivalent k-points, at 400 eV, with a Gaussian smearing of 0.1 eV and the PBE PAW datasets Ru and Pt. The runs have no spin, and no moments were tried. A periodic cell conducts perfectly by itself, so each one's conductivity, as a mean over directions, was summed with an added scattering rate η of 0.1 to 0.5 eV (a Lorentzian's half width), and fitted to 1/(ρ + aη) + cη. The result is the cells' mean ρ, and the extrapolation is our own. The atoms are at rest, so it leaves out phonons, as well as grain boundaries, surfaces, spin–orbit coupling and localisation beyond the cell.", "structures found by": "Three supercells of different shapes each had 192 Ru sites. In each, 6 random Ru atoms were replaced by Pt. Each cell was shaken and relaxed on the learned potential PET-MAD, and PBEsol then relaxed its atoms and its cell. The disorder is frozen in, and wasn't annealed. We didn't calculate whether the crystal would hold so much, or would hold it in this form, so a real film may instead have other defects, clusters or a second phase.", "our tests": "We compared about 680 of our results with about 3 defects for each 100 sites, in PBEsol, with the dilute limit by another method and program, which they needn't match exactly. In hosts with ample carriers, about 530 defects with no spin gave a median of 0.99 times that limit, with four fifths between 0.78 and 1.22 times, and all between 0.3 and 2.5. Another 70 weak scatterers, whose limit is under 5 µΩ·cm, gave 0.8 to 2.3 times, and 34 that were run with spin 0.2 to 1.9. In semimetals and other hosts with few carriers, 46 gave 0.1 to 3.3 times. That leaves out the cases that we call unresolved and ten whose guests lay in another place, and no larger amount was compared. The functionals share these errors, so their spread is no bound on them.", "lab check": "This method narrowly passed its lab check on crystals. r²SCAN (or PBEsol, for three with moments) was off by a factor of 1.32 on average, where our limit for passing is 1.35, against the measured residual resistivities of 21 crystals with 2 to 26% of vacancies or solutes. It gave 0.6 to 1.3 times the measured value, but 3.5 times for one nitride whose perfect crystal is unstable. It put in the right order all ten pairs that differ only in amount, and whose measured values differ by over 20%. None had interstitials or exchanged atoms, and none was of NiAl, TiN, Ru, Mo, Rh or Ir.", "results": {"r²SCAN": {"the residual resistivity, in µΩ·cm": 3.3, "the same from each cell alone, µΩ·cm": [2.8, 3.9, 3.3], "the same from η of 0.2 to 0.6 eV, µΩ·cm": 3.7, "the same for the perfect crystal, which should give zero, µΩ·cm": 0.3, "states at the Fermi level, per eV and atom": 0.86, "the perfect crystal's states there": 0.83}, "PBEsol": {"the residual resistivity, in µΩ·cm": 3.3, "the same from each cell alone, µΩ·cm": [2.7, 3.8, 3.4], "the same from η of 0.2 to 0.6 eV, µΩ·cm": 3.6, "the same for the perfect crystal, which should give zero, µΩ·cm": 0.3, "states at the Fermi level, per eV and atom": 0.9, "the perfect crystal's states there": 0.85}, "LDA": {"the same from each cell alone, µΩ·cm": [2.7, 3.8, 3.3], "the same from η of 0.2 to 0.6 eV, µΩ·cm": 3.6, "the same for the perfect crystal, which should give zero, µΩ·cm": 0.3, "states at the Fermi level, per eV and atom": 0.9, "the perfect crystal's states there": 0.86}}, "the methods' range, as % of their mean": 3, "the resistivity over the number of defects for each 100 of all the sites, µΩ·cm": {"r²SCAN": 1.1, "PBEsol": 1.1, "LDA": 1.0}, "each element's rough share of the states at the Fermi level within the atoms' spheres, in r²SCAN, %": {"Ru": 98, "Pt": 2}, "the relaxed cells, in PBEsol": {"density, g/cm³": 13.0, "the perfect crystal's density, g/cm³": 12.7, "swelling over the perfect crystal with as many sites, % by volume (unsure by 0.5 points or more)": 0.3, "the largest principal strain of any cell against the perfect crystal, at equal volumes, % (unsure by up to 2 points)": 0.1, "rms move of the atoms from their sites, Å": 0.02, "shortest and typical distance from an atom of the first element to the nearest of the second, Å": {"Pt–Pt": [2.67, 3.72], "Pt–Ru": [2.63, 2.65], "Ru–Ru": [2.57, 2.61]}}, "the first cell": {"vectors, Å": [[5.379, -9.317, -8.482], [10.758, 0.001, 8.481], [-5.38, -9.316, 8.481]], "atoms, Å": [["Ru", 1.35, -14.75, 1.06], ["Ru", 2.7, -15.53, 3.17], ["Ru", 0.0, -12.42, 1.06], ["Ru", 1.34, -13.2, 3.18], ["Ru", 0.01, -12.42, 5.29], ["Ru", 1.34, -13.2, 7.42], ["Ru", -1.35, -10.09, 5.3], ["Ru", 0.0, -10.87, 7.41], ["Ru", -2.69, -7.77, 5.3], ["Ru", -1.35, -8.55, 7.42], ["Ru", 2.69, -17.08, 1.05], ["Ru", 4.02, -17.84, 3.18], ["Ru", 4.03, -14.75, 5.3], ["Ru", 5.38, -15.53, 7.42], ["Ru", 2.68, -12.42, 1.06], ["Ru", 4.03, -13.2, 3.18], ["Ru", 2.69, -12.42, 5.3], ["Ru", 4.03, -13.2, 7.42], ["Ru", 1.36, -10.11, 1.06], ["Ru", 2.69, -10.87, 3.18], ["Ru", 1.35, -10.09, 5.3], ["Ru", 2.69, -10.87, 7.42], ["Ru", 1.36, -10.08, 9.51], ["Ru", 2.71, -10.85, 11.63], ["Ru", 1.35, -8.55, 3.21], ["Ru", 0.0, -7.76, 5.31], ["Ru", 1.35, -8.54, 7.42], ["Ru", 0.0, -7.76, 9.54], ["Ru", 1.36, -8.52, 11.66], ["Ru", -1.34, -5.42, 5.31], ["Ru", 0.0, -6.21, 7.43], ["Ru", 4.03, -14.75, 1.06], ["Ru", 5.38, -15.52, 3.18], ["Ru", 2.69, -12.42, -3.18], ["Ru", 4.03, -13.19, -1.05], ["Ru", 6.72, -14.75, 5.3], ["Ru", 8.07, -15.52, 7.42], ["Ru", 5.38, -12.43, 1.07], ["Ru", 6.72, -13.2, 3.18], ["Ru", 5.38, -12.42, 5.3], ["Ru", 6.73, -13.2, 7.42], ["Ru", 5.38, -12.42, 9.53], ["Ru", 6.73, -13.2, 11.65], ["Ru", 4.02, -10.1, -3.18], ["Ru", 5.36, -10.9, -1.03], ["Ru", 4.03, -10.09, 1.06], ["Ru", 5.38, -10.87, 3.19], ["Ru", 4.03, -10.1, 5.3], ["Ru", 5.38, -10.87, 7.42], ["Ru", 4.04, -10.09, 9.53], ["Ru", 5.37, -10.86, 11.65], ["Ru", 2.69, -7.77, -3.19], ["Ru", 4.01, -8.53, -1.06], ["Ru", 2.71, -7.77, 1.07], ["Ru", 4.03, -8.54, 3.19], ["Ru", 2.69, -7.76, 5.3], ["Ru", 4.04, -8.54, 7.42], ["Ru", 2.69, -7.76, 9.54], ["Ru", 4.03, -8.53, 11.66], ["Ru", 8.07, -17.08, 5.3], ["Ru", 9.42, -17.86, 7.42], ["Ru", 1.35, -5.43, 1.09], ["Ru", 2.69, -6.21, 3.19], ["Ru", 1.34, -5.44, 5.31], ["Ru", 2.69, -6.21, 7.43], ["Ru", 6.72, -14.75, 1.06], ["Ru", 8.07, -15.53, 3.18], ["Ru", -0.01, -3.1, 1.08], ["Ru", 1.34, -3.88, 3.19], ["Ru", 5.36, -12.44, -3.18], ["Ru", 6.72, -13.2, -1.06], ["Ru", 9.41, -14.75, 9.54], ["Ru", -0.01, -15.52, 3.17], ["Ru", 8.07, -12.42, 5.3], ["Ru", 9.41, -13.2, 7.42], ["Ru", 8.07, -12.41, 9.54], ["Ru", -1.34, -13.2, 3.18], ["Ru", 6.72, -10.11, 1.09], ["Ru", 8.07, -10.87, 3.19], ["Ru", 6.72, -10.09, 5.3], ["Ru", 8.06, -10.87, 7.42], ["Ru", 6.72, -10.09, 9.54], ["Ru", 8.07, -10.87, 11.66], ["Ru", 6.72, -10.09, 13.78], ["Ru", -2.68, -10.85, 7.42], ["Ru", 5.36, -7.74, -3.21], ["Ru", 5.36, -7.76, 1.09], ["Ru", 6.72, -8.54, 3.18], ["Ru", 5.38, -7.76, 5.31], ["Ru", 6.72, -8.54, 7.42], ["Ru", 5.39, -7.76, 9.54], ["Ru", 6.72, -8.54, 11.66], ["Ru", 5.37, -7.77, 13.78], ["Ru", -4.04, -8.54, 7.42], ["Ru", 4.04, -5.44, -3.19], ["Ru", 5.36, -6.19, -1.06], ["Ru", 4.03, -5.44, 1.06], ["Ru", 5.37, -6.21, 3.18], ["Ru", 4.03, -5.43, 5.31], ["Ru", 5.38, -6.21, 7.43], ["Ru", 4.03, -5.44, 9.55], ["Ru", 5.38, -6.21, 11.67], ["Ru", 9.41, -14.75, 5.3], ["Ru", 10.76, -15.53, 7.42], ["Ru", -2.69, -12.41, 5.27], ["Ru", 4.06, -3.89, -1.07], ["Ru", 2.7, -3.11, 1.08], ["Ru", 4.03, -3.9, 3.18], ["Ru", 2.71, -3.13, 5.3], ["Ru", 4.02, -3.88, 7.44], ["Ru", 8.07, -12.43, 1.07], ["Ru", 9.42, -13.19, 3.18], ["Ru", 1.34, -0.77, 1.05], ["Ru", 2.68, -1.56, 3.14], ["Ru", 8.08, -10.89, -1.03], ["Ru", 0.0, -17.07, 1.05], ["Ru", 6.72, -8.53, -5.33], ["Ru", 10.76, -12.42, 5.3], ["Ru", 1.34, -13.2, -1.06], ["Ru", 9.42, -10.09, 1.06], ["Ru", 10.76, -10.87, 3.18], ["Ru", 9.41, -10.09, 5.3], ["Ru", 10.76, -10.87, 7.42], ["Ru", 9.4, -10.11, 9.53], ["Ru", 0.0, -10.87, 3.18], ["Ru", 8.09, -7.74, -3.21], ["Ru", 9.43, -8.53, -1.06], ["Ru", 8.09, -7.75, 1.09], ["Ru", 9.42, -8.54, 3.18], ["Ru", 8.07, -7.76, 5.3], ["Ru", 9.4, -8.54, 7.39], ["Ru", 8.05, -7.77, 9.54], ["Ru", -1.36, -8.55, 3.21], ["Ru", 1.34, -14.75, 5.29], ["Ru", 8.08, -6.19, -1.06], ["Ru", 6.72, -5.44, 1.06], ["Ru", 8.07, -6.2, 3.18], ["Ru", 6.71, -5.45, 5.3], ["Ru", 8.07, -6.21, 7.42], ["Ru", 6.72, -5.44, 9.55], ["Ru", 8.07, -6.21, 11.66], ["Ru", 12.11, -14.75, 5.3], ["Ru", 2.69, -15.53, -1.07], ["Ru", 5.38, -3.12, 1.03], ["Ru", 6.72, -3.91, 3.15], ["Ru", 5.36, -3.12, 5.33], ["Ru", 6.72, -3.89, 7.45], ["Ru", 10.76, -12.42, 1.07], ["Ru", 12.1, -13.2, 3.19], ["Ru", -1.35, -10.08, 9.52], ["Ru", 9.43, -10.09, -3.15], ["Ru", 10.76, -10.87, -1.05], ["Ru", 12.11, -10.1, 5.3], ["Ru", 2.69, -10.87, -1.06], ["Ru", 10.76, -7.76, 1.06], ["Ru", 12.1, -8.54, 3.18], ["Ru", 10.75, -7.76, 5.29], ["Ru", 1.36, -8.55, -1.09], ["Ru", 9.42, -5.43, 1.06], ["Ru", 10.76, -6.21, 3.17], ["Ru", 9.42, -5.45, 5.3], ["Ru", 10.75, -6.22, 7.39], ["Ru", 9.41, -5.42, 9.55], ["Ru", 0.0, -6.2, 3.21], ["Ru", 2.69, -12.42, 9.53], ["Ru", 9.42, -3.89, 3.15], ["Ru", 9.4, -3.88, 7.45], ["Ru", 8.07, -3.11, 9.55], ["Ru", -1.35, -3.88, 3.18], ["Ru", 6.72, -0.75, 5.33], ["Ru", 8.07, -1.54, 7.45], ["Ru", 12.1, -10.09, 1.06], ["Ru", 13.44, -10.87, 3.18], ["Ru", 5.39, -17.08, 5.3], ["Ru", 12.1, -8.53, -1.06], ["Ru", 13.45, -7.76, 1.05], ["Ru", 4.03, -8.54, -5.31], ["Ru", 6.72, -14.75, 9.53], ["Ru", 13.45, -6.21, 3.17], ["Ru", 12.1, -5.44, 5.27], ["Ru", 2.7, -6.23, -1.06], ["Ru", 10.77, -3.1, 5.26], ["Ru", 4.04, -10.07, 13.78], ["Ru", 10.74, -1.54, 7.42], ["Ru", 14.79, -10.09, 1.06], ["Ru", 5.37, -10.87, -5.33], ["Pt", 0.0, -7.77, 1.06], ["Pt", 6.72, -8.52, -1.03], ["Pt", 6.72, -10.11], ["Pt", 5.38, -1.55, 3.18], ["Pt", 8.06, -3.1, 5.29], ["Pt", 1.35, -3.88, -1.06]]}, "run_times": ["relaxations with the learned potential PET-MAD, and not DFT, 4 runs (192 atoms): 36 to 46 s each on 4 vCPUs (AMD EPYC).", "PBEsol relaxation, in VASP, 4 runs (192 atoms): 1,164 to 1,559 s each on 32 vCPUs (AMD EPYC).", "r²SCAN single point with optical matrix elements, in VASP, 6 runs (192 atoms): 1,785 to 5,308 s each on 32 vCPUs (AMD EPYC, Intel Xeon).", "PBEsol single point with optical matrix elements, in VASP, 6 runs (192 atoms): 1,512 to 3,665 s each on 32 vCPUs (AMD EPYC).", "LDA single point with optical matrix elements, in VASP, 6 runs (192 atoms): 1,938 to 3,692 s each on 32 vCPUs (AMD EPYC)."]}